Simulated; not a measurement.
{"formula": "Mo3MnB4", "space_group": "Pmm2", "property": "magnetic moments under pressure", "method": {"name": "r²SCAN, from cells of slightly less and more volume with the shape and atoms relaxed, at 0 K", "program": "dft", "known_error": "In our tests of r²SCAN on three strongly magnetic metals, the net moment's fall with pressure was within 12% of the measured one in two of them, but three times too small in YFe₂, and in 29 crystals whose d ln m/d ln V was 1 or more, another meta-GGA found no magnetic order in half, and typically differed by a factor of two in the rest."}, "notes": ["The remaining notes are on the crystal's structure and ground state.", "r²SCAN can give a metal moments that are too large, or that the real one lacks, and can choose the wrong order."], "caution": "The crystal's structure or ground state is in some doubt; see the notes after the results.", "structure": {"cell": {"a": 3.06, "b": 3.13, "c": 8.296}, "sites": [["Mo", "1a", 0, 0, 0], ["Mo", "1b", 0, 0.5, 0.49], ["Mo", "1c", 0.5, 0, 0.7039], ["Mn", "1d", 0.5, 0.5, 0.2111], ["B", "1a", 0, 0, 0.2794], ["B", "1b", 0, 0.5, 0.7934], ["B", "1c", 0.5, 0, 0.4008], ["B", "1d", 0.5, 0.5, 0.9174]], "relaxed_in": "r²SCAN", "starting_structure": "a guess, made by putting other elements into another crystal's structure, and relaxing or resizing it with learned potentials"}, "values": {"log_moment_slope_with_log_volume": 1.68, "hydrostatic_bulk_modulus_GPa": 289}, "ground_state": {"method": "r²SCAN", "program": "dft", "energy_above_hull_meV_per_atom": 10, "magnetic_order": "ferromagnetic"}, "notes_on_the_results": {"notes": ["With 2% less and more volume (steps of 0.02 in ln V), and the shape and atoms relaxed, in the same magnetic order, the pressure changes by +6.04 and −5.52 GPa, which is a bulk modulus of 289 GPa. Each 1% of volume changes a by 0.31%, b by 0.36% and c by 0.33%.", "The integral of the spin density's size, which is 0.43 μB per atom, changes by −3.34% when squeezed and by +3.38% when stretched, so d ln m/d ln V is 1.68. The net moment changes by −0.061 and +0.063 μB per formula unit.", "The remaining notes are on the crystal's structure and ground state.", "Learned potentials relaxed some other structures of this formula and put them higher, and DFT didn't calculate them, so one may still be lower."]}, "run_times": {"this_property": ["r²SCAN relaxation in a fixed cell, 6 runs (8 atoms, 1,024 k-points, spin-polarised): from 19 s (2 steps) to 38 s (4 steps) on 16 vCPUs, summing to 2.7 min."]}}